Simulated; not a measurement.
{"formula": "Ag2ZnIn2S5", "space_group": "Cm", "property": "shifts of the vibrations at Γ with pressure", "method": {"name": "harmonic modes at Γ, from force constants by perturbation theory in r²SCAN, in cells with 2% less and more volume, with the shape and atoms relaxed", "program": "The DFT code, with our own scripts for the modes and their slopes", "known_error": "In our tests on 14 insulators without moments, half of 62 measured slopes, all under 10 cm⁻¹ per GPa, were met within 0.4, and nine in ten within 1.1."}, "notes": ["A Grüneisen parameter is −d ln ν/d ln V, and a slope is that times the frequency over the bulk modulus, both at zero pressure and 0 K.", "Under 50 cm⁻¹ neither a Grüneisen parameter nor a slope counts as a value, since a small error in the forces can change them much.", "In our tests, two codes' Grüneisen parameters differed by up to 0.15 for lines above 170 cm⁻¹, and mostly by up to 0.4 for those from 90 to 150, and none under 90 was compared. For a line near 90 cm⁻¹ that pressure softens fast, they were −5.9 and −4.4.", "Polar modes are taken at their transverse frequencies.", "The cell's angles change too, so the axes' changes needn't add up to the volume's.", "The remaining notes are on the crystal's structure and ground state.", "r²SCAN puts Cu's and Ag's filled d levels too high, so such a compound's gap is typically 0.6 to 1.1 eV too narrow, and can close."], "values": {"highest_mode_slope_cm-1_per_GPa": 6.4, "highest_mode_gruneisen_parameter": 1.13, "least_gruneisen_parameter_of_modes_from_50_cm-1": -1.0, "modes": [{"frequency_cm-1": 31, "symmetry": "A″", "allowed_in": "Raman and infrared", "gruneisen_parameter": null, "slope_cm-1_per_GPa": null, "kinetic_energy_and_motion": "Ag 86%"}, {"frequency_cm-1": 37, "symmetry": "A″", "allowed_in": "Raman and infrared", "gruneisen_parameter": null, "slope_cm-1_per_GPa": null, "kinetic_energy_and_motion": "Ag 42%, In 30%, S 16%"}, {"frequency_cm-1": 43, "symmetry": "A″", "allowed_in": "Raman and infrared", "gruneisen_parameter": null, "slope_cm-1_per_GPa": null, "kinetic_energy_and_motion": "In 68%, S 16%"}, {"frequency_cm-1": 52, "symmetry": "A′", "allowed_in": "Raman and infrared", "gruneisen_parameter": -0.5, "slope_cm-1_per_GPa": -0.4, "kinetic_energy_and_motion": "Ag 55%, In 29%"}, {"frequency_cm-1": 57, "symmetry": "A′", "allowed_in": "Raman and infrared", "gruneisen_parameter": -0.2, "slope_cm-1_per_GPa": -0.1, "kinetic_energy_and_motion": "Ag 65%, In 23%"}, {"frequency_cm-1": 60, "symmetry": "A′", "allowed_in": "Raman and infrared", "gruneisen_parameter": 0.9, "slope_cm-1_per_GPa": 0.8, "kinetic_energy_and_motion": "Ag 68%"}, {"frequency_cm-1": 68, "symmetry": "A″", "allowed_in": "Raman and infrared", "gruneisen_parameter": -1.0, "slope_cm-1_per_GPa": -1.1, "kinetic_energy_and_motion": "Zn 52%, In 31%, S 17%"}, {"frequency_cm-1": 73, "symmetry": "A′", "allowed_in": "Raman and infrared", "gruneisen_parameter": 0.6, "slope_cm-1_per_GPa": 0.7, "kinetic_energy_and_motion": "Ag 38%, In 32%, Zn 21%"}, {"frequency_cm-1": 111, "symmetry": "A′", "allowed_in": "Raman and infrared", "gruneisen_parameter": 1.4, "slope_cm-1_per_GPa": 2.6, "kinetic_energy_and_motion": "In 41%, Ag 41%"}, {"frequency_cm-1": 119, "symmetry": "A′", "allowed_in": "Raman and infrared", "gruneisen_parameter": 1.3, "slope_cm-1_per_GPa": 2.4, "kinetic_energy_and_motion": "In 62%, Ag 23%"}, {"frequency_cm-1": 130, "symmetry": "A′", "allowed_in": "Raman and infrared", "gruneisen_parameter": 1.2, "slope_cm-1_per_GPa": 2.6, "kinetic_energy_and_motion": "Zn 46%, In 25%, S 16%"}, {"frequency_cm-1": 152, "symmetry": "A′", "allowed_in": "Raman and infrared", "gruneisen_parameter": 1.5, "slope_cm-1_per_GPa": 3.6, "kinetic_energy_and_motion": "Zn 46%, In 25%"}, {"frequency_cm-1": 185, "symmetry": "A″", "allowed_in": "Raman and infrared", "gruneisen_parameter": 1.77, "slope_cm-1_per_GPa": 5.3, "kinetic_energy_and_motion": "S 85%"}, {"frequency_cm-1": 196, "symmetry": "A″", "allowed_in": "Raman and infrared", "gruneisen_parameter": 1.87, "slope_cm-1_per_GPa": 5.9, "kinetic_energy_and_motion": "S 85%"}, {"frequency_cm-1": 212, "symmetry": "A′", "allowed_in": "Raman and infrared", "gruneisen_parameter": 2.13, "slope_cm-1_per_GPa": 7.3, "kinetic_energy_and_motion": "S 82%"}, {"frequency_cm-1": 224, "symmetry": "A′", "allowed_in": "Raman and infrared", "gruneisen_parameter": 2.2, "slope_cm-1_per_GPa": 8.0, "kinetic_energy_and_motion": "S 90%"}, {"frequency_cm-1": 252, "symmetry": "A′", "allowed_in": "Raman and infrared", "gruneisen_parameter": 1.72, "slope_cm-1_per_GPa": 7.0, "kinetic_energy_and_motion": "S 87%"}, {"frequency_cm-1": 259, "symmetry": "A″", "allowed_in": "Raman and infrared", "gruneisen_parameter": 2.26, "slope_cm-1_per_GPa": 9.4, "kinetic_energy_and_motion": "S 75%, Zn 20%; stretches Zn–S"}, {"frequency_cm-1": 276, "symmetry": "A′", "allowed_in": "Raman and infrared", "gruneisen_parameter": 1.4, "slope_cm-1_per_GPa": 6.2, "kinetic_energy_and_motion": "S 77%, In 21%"}, {"frequency_cm-1": 286, "symmetry": "A″", "allowed_in": "Raman and infrared", "gruneisen_parameter": 1.58, "slope_cm-1_per_GPa": 7.3, "kinetic_energy_and_motion": "S 86%"}, {"frequency_cm-1": 291, "symmetry": "A′", "allowed_in": "Raman and infrared", "gruneisen_parameter": 1.24, "slope_cm-1_per_GPa": 5.8, "kinetic_energy_and_motion": "S 90%"}, {"frequency_cm-1": 293, "symmetry": "A″", "allowed_in": "Raman and infrared", "gruneisen_parameter": 1.19, "slope_cm-1_per_GPa": 5.6, "kinetic_energy_and_motion": "S 83%, In 17%"}, {"frequency_cm-1": 293, "symmetry": "A′", "allowed_in": "Raman and infrared", "gruneisen_parameter": 1.48, "slope_cm-1_per_GPa": 7.0, "kinetic_energy_and_motion": "S 92%"}, {"frequency_cm-1": 302, "symmetry": "A′", "allowed_in": "Raman and infrared", "gruneisen_parameter": 1.56, "slope_cm-1_per_GPa": 7.6, "kinetic_energy_and_motion": "S 78%, Zn 15%; stretches Zn–S"}, {"frequency_cm-1": 324, "symmetry": "A′", "allowed_in": "Raman and infrared", "gruneisen_parameter": 1.3, "slope_cm-1_per_GPa": 6.8, "kinetic_energy_and_motion": "S 88%"}, {"frequency_cm-1": 333, "symmetry": "A′", "allowed_in": "Raman and infrared", "gruneisen_parameter": 1.14, "slope_cm-1_per_GPa": 6.2, "kinetic_energy_and_motion": "S 89%"}, {"frequency_cm-1": 350, "symmetry": "A′", "allowed_in": "Raman and infrared", "gruneisen_parameter": 1.13, "slope_cm-1_per_GPa": 6.4, "kinetic_energy_and_motion": "S 84%"}], "bulk_modulus_GPa": 62, "percent_change_of_axes_for_1_percent_of_volume": {"a": 0.28, "b": 0.36, "c": 0.35}}, "structure": {"cell": {"a": 20.972, "b": 3.984, "c": 5.849, "beta": 106.12}, "sites": [["Ag", "2a", 0, 0, 0], ["Ag", "2a", 0.2118, 0, 0.206], ["Zn", "2a", 0.4117, 0, 0.4127], ["In", "2a", 0.6032, 0, 0.6118], ["In", "2a", 0.8092, 0, 0.8003], ["S", "2a", 0.1066, 0, 0.8678], ["S", "2a", 0.3167, 0, 0.067], ["S", "2a", 0.5033, 0, 0.2746], ["S", "2a", 0.7061, 0, 0.4747], ["S", "2a", 0.903, 0, 0.6209]], "relaxed_in": "r²SCAN", "starting_structure": "a calculated one, made by putting other elements into a structure from the Materials Project or the Crystallography Open Database and relaxing it with the learned potential PET-OMat"}, "ground_state": {"method": "r²SCAN", "program": "dft", "energy_above_hull_meV_per_atom": 21, "magnetic_order": "none"}, "notes_on_the_results": {"notes": ["A separate calculation of its harmonic spectrum, by frozen waves, found no imaginary mode at its own wavevectors."]}, "run_times": {"this_property": ["r²SCAN relaxation in a fixed cell, 5 runs (10 atoms, 160 k-points): from 55 s (3 steps) to 93 s (5 steps) on 4 vCPUs (Intel Xeon), summing to 6.3 min.", "r²SCAN relaxation in a fixed cell, 2 runs (10 atoms, 160 k-points, 3 steps): 15 to 21 s each on 16 vCPUs (Intel Xeon).", "r²SCAN DFPT Γ-point phonons with their ground state, 4 runs (10 atoms): from 67 s (160 k-points) to 6.2 min (675 k-points) on 16 vCPUs (Intel Xeon), summing to 17 min.", "Together these used 5.1 vCPU-hours."]}}